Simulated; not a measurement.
{"formula": "Ti2TaNb8", "space_group": "C2/m", "property": "plasma frequency and Fermi velocity", "method": {"name": "r²SCAN", "program": "The DFT code and BoltzTraP2 26.3.1", "known_error": "In our tests on 28 metals, its plasma frequencies missed the measured ones by 13% in the median and were mostly too high, most of all in the magnets Fe and FeSn, at 1.7 and 2.6 times the measured."}, "notes": ["BoltzTraP2 interpolated the bands from 15404 irreducible k-points. The sums over the Fermi surface are at 300 K, without spin–orbit coupling. The plasma frequency is Drude's, unscreened. All electrons are taken to have one mean free path λ, which isn't calculated. Correlations that make electrons heavier are left out."], "structure": {"cell": {"a": 13.585, "b": 4.735, "c": 7.066, "beta": 120.25}, "sites": [["Ti", "4i", 0.2691, 0, 0.3517], ["Ta", "2a", 0, 0, 0], ["Nb", "4i", 0.0944, 0, 0.463], ["Nb", "4i", 0.1802, 0, 0.8981], ["Nb", "4i", 0.3663, 0, 0.8238], ["Nb", "4i", 0.4603, 0, 0.2802]], "relaxed_in": "r²SCAN", "starting_structure": "a calculated one from the Alexandria database"}, "values": {"plasma_frequency_eV": 4.46, "rms_fermi_velocity_1e5_m_per_s": 3.12, "resistivity_times_mean_free_path_1e-16_ohm_m2": 8.57, "lowest_plasma_frequency_eV": 4.33, "highest_plasma_frequency_eV": 4.56, "resistivity_times_mean_free_path_along_best_axis_1e-16_ohm_m2": 8.4, "resistivity_times_mean_free_path_along_worst_axis_1e-16_ohm_m2": 8.91}, "ground_state": {"method": "r²SCAN", "program": "dft", "energy_above_hull_meV_per_atom": 29, "magnetic_order": "none"}, "notes_on_the_results": {"notes": ["The plasma frequency is 4.56 eV at 12° from a, 4.48 along b and 4.33 at 12° from the normal to the ab plane, with a root mean square of 4.46. On their own k-mesh, these sums have 1.39 states per eV and atom at the Fermi level.", "The resistivity times λ is 8.40 × 10⁻¹⁶ Ω m² at 7° from [10−1], 8.42 along b and 8.91 at 27° from the normal to the ab plane, with a harmonic mean of 8.57."]}, "run_times": {"this_property": ["r²SCAN single point with band energies, 29 runs (11 atoms, 240 k-points): from 11 s (bands at 112 k-points) to 1.9 min (bands at 1,120 k-points) on 16 vCPUs, summing to 17 min.", "BoltzTraP2, band interpolation and Boltzmann transport, 4 runs (11 atoms, 12 bands): from 6 s (112 irreducible k-points) to 40 s (2,240 irreducible k-points) on 4 vCPUs (AMD EPYC), summing to 62 s.", "BoltzTraP2, band interpolation and Boltzmann transport, 2 runs (11 atoms, 12 bands): 2.0 min (6,653 irreducible k-points) and 15 min (15,404 irreducible k-points) on 32 vCPUs.", "Together these used 14 vCPU-hours."]}}